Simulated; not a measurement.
{"material": "amorphous Ga₁₃Se₈₇", "family": "selector and phase-change alloys", "design": {"base": "Se", "second": "Ga", "second_percent": 13, "third": null, "third_percent": 0, "fourth": null, "fourth_percent": 0}, "nominal_atomic_percent": {"Ga": 13.0, "Se": 87.0}, "method": "One cell of this glass. A learned potential (a NEP) made a melt of about 100 atoms at 1400 K. The DFT code then cooled it on r²SCAN+rVV10's own forces, from 1200 to 300 K at 14 K/ps under 0.3 GPa, at Γ, with large-core PAW datasets, a cutoff of 300 eV, a smearing of 0.15 eV, steps of 10 fs and a loose convergence of the electrons. It then relaxed the atoms and the volume at 0 K, with its usual datasets. One cell's values scatter about the glass's. The load was chosen to bring six trial glasses near their measured densities when a learned potential cooled them. So fast a quench leaves more disorder than a real glass has, and the composition may really crystallise or unmix. The DFT code calculated the cells in r²SCAN+rVV10 at Γ, without spin. A cell counts as relaxed if no force is over 0.15 eV/Å. A learned potential proposes how the ions follow a strain or a field, and directions in which it slides are pinned. That can leave one cell's modulus a fifth too high. The moduli are Voigt's averages, an upper bound. Neighbours are counted within 0.4 Å of the sum of their covalent radii but not across four-membered rings, and their means are over the atoms. The mean bond length averages each kind of bond's median. The formation energy is from the elements' crystals, in the same build and at the same cutoff but on their own k-meshes, with no correction. The electrons' responses are plain r²SCAN's. ε∞ and the Born charges are by perturbation theory, on a shifted 2×2×2 mesh. The spectrum is the DFT code's, of independent electrons on a 2×2×2 mesh, with the empty bands raised by HSE06's shift. Tauc's line is fitted where α is 100,000 to 400,000 per cm. The index is at 1550 nm, from that spectrum alone. The index leaves out the defects' absorption, below the Tauc gap or under 0.25 eV in r²SCAN. From that cut up to the foot of the range of Tauc's fit, or to 0.2 eV above the cut if that is higher, ε₂ is capped by a curve of Tauc's form, (1 − cut/E)², which is scaled to meet the spectrum there, so that ε₂ falls to zero with no step. That shape is a choice. The cut, and the share of ε₂ that the cap keeps, are the whole glass's. A nearly gapless cell's index can be a fifth from the others'.", "check_against_measurements": "None of these values has been checked against measurements.", "atoms_in_the_cell": {"Ga": 12, "Se": 85}, "density_g_per_cm3": 4.356, "youngs_modulus_gpa": null, "mean_coordination": 2.371, "mean_bond_length_angstrom": 2.39, "formation_energy_ev_per_atom": -0.104, "static_dielectric_constant": 11.18, "refractive_index": 2.73, "tauc_gap_ev": 1.342, "bulk_modulus_gpa": null, "shear_modulus_gpa": null, "electronic_dielectric_constant": 7.607, "hse06_gap_between_levels_at_gamma_ev": 1.5, "failures": [], "structure_relaxed_by_dft": {"cubic_cell_side_angstrom": 14.224, "positions_angstrom": {"Ga": [[2.764, 3.054, 5.953], [10.29, 5.776, 8.718], [5.499, 6.95, 1.094], [5.83, 1.586, 1.797], [5.16, 13.044, 1.311], [1.708, 13.387, 6.479], [10.853, 7.189, 11.49], [6.943, 7.034, 8.767], [3.616, 7.717, 3.498], [4.369, 0.399, 4.687], [11.805, 2.527, 9.207], [12.912, 12.392, 8.179]], "Se": [[13.261, 10.521, 6.788], [7.779, 4.68, 6.629], [9.297, 10.244, 5.861], [7.103, 5.976, 10.941], [0.857, 13.388, 8.823], [6.984, 10.006, 5.567], [3.976, 12.911, 6.297], [6.069, 7.11, 3.554], [8.415, 1.325, 7.723], [9.469, 4.881, 3.317], [2.197, 6.139, 11.399], [9.41, 5.213, 10.987], [9.492, 10.479, 13.124], [7.081, 13.061, 14.01], [13.724, 5.09, 9.998], [11.682, 11.848, 10.286], [7.378, 12.356, 10.886], [4.587, 0.502, 11.082], [10.865, 3.859, 7.482], [10.698, 9.47, 0.642], [5.049, 12.505, 10.534], [10.789, 5.724, 0.422], [9.233, 12.125, 4.342], [6.326, 14.004, 3.332], [2.097, 4.433, 7.766], [7.09, 2.625, 9.349], [8.117, 11.84, 8.679], [2.408, 4.378, 3.813], [1.142, 1.286, 5.353], [10.822, 0.467, 0.691], [2.432, 9.518, 6.45], [9.138, 7.796, 8.136], [0.377, 13.19, 1.509], [12.341, 7.006, 9.473], [10.823, 1.606, 4.289], [6.48, 4.783, 0.541], [5.92, 3.842, 2.628], [5.381, 9.104, 8.855], [13.981, 8.435, 4.104], [3.147, 7.181, 1.231], [7.142, 1.213, 13.888], [9.562, 7.617, 1.468], [5.142, 10.237, 13.718], [12.338, 6.751, 13.292], [4.945, 1.804, 9.138], [7.19, 13.593, 7.431], [6.95, 9.298, 3.302], [4.498, 6.938, 11.833], [6.824, 8.701, 0.136], [2.435, 0.904, 3.266], [2.474, 6.306, 5.099], [0.911, 11.231, 11.585], [9.629, 9.201, 11.073], [5.03, 2.488, 5.664], [3.983, 11.002, 1.419], [13.194, 4.839, 5.157], [3.58, 7.985, 7.764], [12.376, 13.954, 4.801], [0.769, 0.192, 13.705], [9.114, 6.168, 5.412], [4.553, 9.154, 11.202], [9.478, 1.75, 13.54], [13.852, 1.689, 8.14], [8.226, 3.025, 3.526], [13.298, 11.511, 0.512], [0.18, 11.882, 5.234], [11.445, 13.99, 7.12], [12.276, 7.063, 4.81], [11.833, 1.949, 2.217], [5.817, 5.913, 6.974], [10.468, 0.527, 9.8], [3.599, 9.927, 4.428], [14.216, 2.371, 13.901], [3.89, 0.8, 0.718], [2.798, 4.082, 12.292], [12.169, 13.93, 11.35], [1.782, 3.841, 0.184], [11.313, 12.181, 3.449], [1.486, 2.689, 9.223], [1.907, 11.214, 9.483], [13.607, 8.004, 1.755], [13.087, 10.159, 11.273], [14.207, 4.243, 3.202], [12.276, 3.718, 11.224], [0.577, 9.619, 0.672]]}}, "notes_on_the_results": {"why_null": "Values of youngs_modulus_gpa, bulk_modulus_gpa and shear_modulus_gpa that aren't known to be sound are left out."}, "run_times": ["melt and quench on a learned NEP in LAMMPS, and an anneal on PET-MAD-S 1.6, of which only 4 hot melts are used here, 6 runs (97 to 104 atoms): 991 to 1,168 s each on 4 vCPUs (AMD EPYC).", "r²SCAN+rVV10 dynamics in the DFT code, for one of a quench's four stages, 16 runs (97 to 104 atoms): 162 to 287 s each on one H100.", "r²SCAN+rVV10 relaxation, 4 runs (97 to 104 atoms): 234 to 393 s each on 8 vCPUs (Intel Xeon).", "r²SCAN optical spectrum and HSE06 levels in the DFT code, 4 runs (97 to 104 atoms): 99 to 515 s each on 16 vCPUs (AMD EPYC, Intel Xeon).", "r²SCAN+rVV10 elastic constants in the DFT code, with the ions' moves proposed by the learned potential PET-MAD-S 1.6, 4 runs (97 to 104 atoms): 225 to 343 s each on 16 vCPUs (AMD EPYC).", "r²SCAN response to a field in the DFT code, 3 runs (97 to 104 atoms): 18 to 25 s each on one H100.", "r²SCAN+rVV10 force constants in the DFT code, along moves proposed by the learned potential PET-MAD-S 1.6, 3 runs (97 to 104 atoms): 123 to 187 s each on 16 vCPUs (AMD EPYC, Intel Xeon)."]}